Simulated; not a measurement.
{"formula": "Ti2Rh2SbAs", "space_group": "Pm", "property": "point defect", "of": {"defect": "interstitial H"}, "method": {"name": "r²SCAN supercell at one k-point, searched from several starting structures in PBEsol, corrected for its size, and set against HSE06's band edges", "program": "VASP 6.6.1, with our DFT code for the band edges and the permittivity, and pydefect 0.10.1 for the correction", "known_error": "Hydrogen's levels were 0.07 eV from measured ones on average in eight semiconductors; formation energies were 0.5 eV off for Schottky and Frenkel pairs, nearly all in halides, and a like calculation of neutral oxygen vacancies was 0.8 eV off."}, "notes": ["Charges from +1 to −1 were calculated, in a supercell of 72 atoms whose images lie 10.4 Å apart. There, at one mean-value k-point, away from Γ, VASP relaxed 16 defect structures with PBEsol, and then, with r²SCAN, the best at each charge that the defect held. A relaxation stops, often at its first step in the second functional, once it is predicted to gain under 4 meV more in the first or 8 meV in the second, and that gain is counted. One that runs out of steps may have up to 50 meV left. The size correction (after Kumagai and Oba) uses a static permittivity of 25 to 26 by axis.", "H₂ is taken as no richer than at 1000 K and 1 bar, and all else is at 0 K.", "Only its likeliest places were calculated, so a lower one may have been missed. Only the nearest neighbours are listed, so longer bonds may be left out."], "caution": "The crystal's structure or ground state is in some doubt; see the notes after the results.", "values": {"host_band_gap_eV": 1.5, "stable_charges": [1, -1], "transition_levels": [{"charges": "+1/-1", "above_valence_band_eV": 0.93, "below_conduction_band_eV": 0.57}], "formation_energy_with_fermi_level_at_valence_band_top_eV": {"+1": 1.04, "-1": 2.9}, "formation_energy_with_fermi_level_in_mid_gap_eV": 1.79, "growth_for_these_energies": {"favours_the_defect": "most", "chemical_potentials_from_elements_at_0_K_eV": {"H": -0.71}, "in_equilibrium_with": ["H₂ gas at 1000 K and 1 bar"]}}, "structure": {"cell": {"a": 10.365, "b": 4.228, "c": 10.377, "beta": 109.5}, "sites": [["Ti", "1a", 0, 0, 0], ["Ti", "1a", 0.242, 0, 0.7521], ["Ti", "1a", 0.4932, 0, 0.4865], ["Ti", "1a", 0.7484, 0, 0.2462], ["Ti", "1b", 0.1203, 0.5, 0.363], ["Ti", "1b", 0.3678, 0.5, 0.1224], ["Ti", "1b", 0.6268, 0.5, 0.8768], ["Ti", "1b", 0.8684, 0.5, 0.6208], ["Rh", "1a", 0.2417, 0, 0.9986], ["Rh", "1a", 0.4967, 0, 0.7472], ["Rh", "1a", 0.7386, 0, 0.4892], ["Rh", "1a", 0.9984, 0, 0.2416], ["Rh", "1b", 0.1186, 0.5, 0.6287], ["Rh", "1b", 0.3684, 0.5, 0.3623], ["Rh", "1b", 0.6286, 0.5, 0.1279], ["Rh", "1b", 0.8779, 0.5, 0.8781], ["Sb", "1a", 0.4963, 0, 0.9988], ["Sb", "1a", 0.7474, 0, 0.7461], ["Sb", "1a", 0.9955, 0, 0.4949], ["Sb", "1b", 0.3691, 0.5, 0.6189], ["As", "1a", 0.2455, 0, 0.2447], ["As", "1b", 0.1212, 0.5, 0.8745], ["As", "1b", 0.6196, 0.5, 0.3692], ["As", "1b", 0.8733, 0.5, 0.1222]], "relaxed_in": "r²SCAN", "starting_structure": "a calculated one from the Open Quantum Materials Database"}, "ground_state": {"method": "r²SCAN", "program": "our DFT code", "energy_above_hull_meV_per_atom": 18, "magnetic_order": "none"}, "notes_on_the_results": {"notes": ["Aligned by the mean electrostatic potential, HSE06's valence-band top lies 0.22 eV below r²SCAN's, and its conduction-band bottom 0.33 eV above r²SCAN's, whose gap is 0.95 eV with the supercell's settings. These values leave out spin–orbit coupling, which narrows the ground state's gap by 0.04 eV. Unless it is said below, a deep level stays put while those edges move, so its depth changes by that edge's shift.", "The level (+1/−1) takes more than one electron at once (negative U), and there the charge 0 lies 0.55 eV higher by a hydrogen-like estimate.", "At a charge of +1, it has 1 Rh at 1.62 Å. At a charge of −1, it has 1 Ti at 1.74 Å.", "The remaining notes are on the crystal's structure and ground state.", "Without spin–orbit coupling, a narrow gap in r²SCAN of a compound of Sb, Te, Hg or Tl can be too wide as well as too narrow."]}, "run_times": {"this_property": ["Our DFT code, r²SCAN single point (24 atoms, 24 k-points): 48 s on 4 vCPUs (Intel Xeon).", "Our DFT code, HSE06 single point with band energies (24 atoms, 48 k-points, bands at 3 k-points): 10 min on 32 vCPUs (Intel Xeon).", "Our DFT code, r²SCAN single point with band energies (24 atoms, 48 k-points, bands at 4 k-points): 10 s on 16 vCPUs (AMD EPYC).", "Our DFT code, r²SCAN DFPT Γ-point phonons, permittivity and Born charges with their ground state (24 atoms, 60 k-points, further k-points of its own for the field's response): 14 min on 16 vCPUs (Intel Xeon).", "pydefect, finite-size charge corrections, 16 runs: 2 to 3 s each on 4 vCPUs (Intel Xeon), summing to 33 s.", "Its runs, timed or not, include those on the perfect crystal, and any on an element, but not those behind its hull of competing phases."]}}